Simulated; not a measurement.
{"formula": "Rh3Cu5", "space_group": "R-3m", "property": "optical response and colour of a metal", "method": {"name": "r²SCAN", "program": "dft", "known_error": "In our tests on 21 metals, its reflectance near 633 nm missed the measured one by 4 percentage points in the median, but by 19 to 28 in copper, TiN and AuAl₂, and in an earlier test by 38 in VN."}, "notes": ["The spectrum is that of independent particles, without local fields or spin–orbit coupling. The free electrons' damping isn't calculated, but taken as 0.1 eV. The transitions between bands are smeared by 0.1 eV, and their lifetimes, which would smooth peaks and dips, are left out.", "A reflectance is a flat surface's at normal incidence, and the colour is that of its mirror reflection in daylight. They and ε are means over polarisations. The film is free-standing and has that mean ε, and the sunlight is AM1.5G. The sphere is far smaller than the wavelength, and a value for a range is a mean over photon energy.", "r²SCAN puts the filled d bands of Cu too high, so any transitions from them begin too low, in a true metal by some tenths of an eV. These are the figures of the magnetic order that is given, and can change much with that order. The plasma energy and colour can be far off if the moments are false.", "The lowest plasmon is taken as the first energy at which ε₁ rises through zero with an ε₂ under 2, or under 5 if that zero is sharp."], "caution": "The crystal's structure or ground state is in some doubt; see the notes after the results.", "structure": {"cell": {"a": 5.234, "c": 12.689}, "sites": [["Rh", "9d", 0.5, 0, 0.5], ["Cu", "3a", 0, 0, 0], ["Cu", "3b", 0, 0, 0.5], ["Cu", "9e", 0.5, 0, 0]], "relaxed_in": "r²SCAN", "starting_structure": "a calculated one from the Alexandria database"}, "values": {"unscreened_plasma_energy_of_free_electrons_eV": 5.32, "least_unscreened_plasma_energy_over_polarisations_eV": 4.9, "polarisation_of_plasmon_and_onset": "across c", "lowest_plasmon_eV": null, "interband_onset_eV": null, "reflectance_percent": {"450 nm": 64, "550 nm": 69, "633 nm": 71, "650 nm": 71}, "permittivity_at_633_nm": {"ε1": -16, "ε2": 22}, "interband_ε2": {"0.5 eV": 114, "0.75 eV": 76, "1 eV": 53, "1.25 eV": 39, "1.5 eV": 29, "2 eV": 21, "3 eV": 11, "5 eV": 4.9}, "plasmonic_quality_−ε1/ε2_at_633_nm": 0.7, "colour_CIELAB": {"L*": 87, "a*": -1, "b*": 4, "C*": 4}, "sunlight_absorbed_by_an_opaque_piece_percent": 27, "daylight_through_a_10_nm_film_percent": 20, "width_of_hyperbolic_range_eV": 0.0, "absorption_of_a_small_sphere_in_water_um2_per_um3": {"400 to 700 nm": 15, "700 to 1350 nm": 3.1}, "mean_interband_ε2_from_800_to_2500_nm": 58}, "ground_state": {"method": "r²SCAN", "program": "dft", "energy_above_hull_meV_per_atom": 51, "magnetic_order": "ferromagnetic", "kind_of_order_is_decided_in_this_method": false}, "notes_on_the_results": {"notes": ["The free electrons' plasma energy is 5.32 eV (5.5 across c and 4.9 along c). The plasmon is given for light polarised across c, where the crystal conducts best. That polarisation's ε₁ first rises through zero at 9.92 eV, but with an ε₂ of 2.1 that is too damped to count as a plasmon. With such a loss a zero counts only if its width is under a fifth of its energy, and this one's width is 4.62 eV. That polarisation has no plasmon up to 24 eV.", "For light polarised across c, the ε₂ of the transitions between bands is already over 1 at 0.3 eV, the lowest energy that is looked at, so no onset is given.", "At 633 nm, depending on the polarisation, it reflects 72% across c and 67% along c, a contrast of 5 points.", "The absorption of a small sphere of it in water has no strong, clear peak between 0.5 and 5 eV, but rises to 94 μm² per μm³ by 5 eV. The sphere's plasmon needs ε₁ near −3.5 and a small ε₂.", "The remaining notes are on the crystal's structure and ground state.", "The magnetic order is undecided, since the lowest states are too close to rank with confidence. DFT often gives a metal weak moments that the real one lacks, so this one's may not be real."]}, "run_times": {"this_property": ["r²SCAN single point with independent-particle optics (8 atoms, 1,024 k-points, 123 bands, k·p interpolation between the k-points, spin-polarised): 60 s on 16 vCPUs (AMD EPYC)."]}}